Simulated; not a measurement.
{"formula": "RbClO3", "space_group": "R3m", "property": "relaxed structure and ground state", "method": {"name": "HSEsol", "program": "dft", "in_general": "The crystal is relaxed with density functional theory in a plane-wave PAW code, using HSEsol, a hybrid of PBEsol with a quarter of exact exchange at short range, with spin. DFT starts from a learned potential's guess (PET-MAD or PET-OMat) where that lies near the starting structure, and from the starting structure too where the guess goes far. A few collinear magnetic orders are tried wherever a moment survives, and the relaxation keeps the starting symmetry unless such an order lowers it. All this is at 0 K, for perfectly ordered crystals, without zero-point energy, spin–orbit coupling, a Hubbard U or long-range dispersion forces. Here r²SCAN relaxes each crystal first and searches its magnetic orders. HSEsol then relaxes it again on a coarser k-mesh, and its energy is corrected to the usual mesh by the change that r²SCAN shows between the two. In HSE06, where we tested it, that leaves an error of about 2 meV per atom in an insulator, and up to 20 in a metal. Where both functionals give a crystal no moments and a gap of over 0.15 eV, and r²SCAN shows that the coarser mesh displaces its structure, that is corrected in the same way.", "caveats": ["HSEsol keeps HSE06's screening length, which HSE06's authors chose partly by its agreement with 13 solids' measured band gaps, and this crystal may have been among them."]}, "structure": {"cell": {"a": 6.017, "c": 8.191}, "sites": [["Rb", "3a", 0, 0, 0], ["Cl", "3a", 0, 0, 0.4733], ["O", "9b", 0.1309, 0.8691, 0.4046]], "relaxed_in": "HSEsol", "starting_structure": "a measured one from the Crystallography Open Database", "before_relaxation": {"space_group": "R3m", "cell": {"a": 6.092, "c": 8.173}, "sites": [["Rb", "3a", 0, 0, 0], ["Cl", "3a", 0, 0, 0.4668], ["O", "9b", 0.1296, 0.8704, 0.3981]]}}, "values": {"volume_Å3_per_atom": 17.12, "density_g_per_cm3": 3.28, "formation_energy_eV_per_atom": -0.772, "band_gap_eV": 6.99, "least_direct_gap_eV": 6.99, "magnetic_order": "none"}, "measured": ["Measured at an unlisted temperature: a = 6.092 Å and c = 8.173 Å (Brunton, Materials Research Bulletin 8, 791, 1973; COD 1524107). The relaxed volume is 2.2% smaller. In the measured cell, the relaxed fractional coordinates put every atom within 0.05 Å of its measured place."], "notes_on_the_results": {"notes": ["Relaxed RbClO₃: space group R3m, 5 atoms in the primitive cell, 17.12 Å³ per atom, 3.28 g/cm³", "Neighbours: Rb has 12 O (3 at 3.01, 6 at 3.09 and 3 at 3.58 Å) [distorted RbO₁₂ cuboctahedron]. Cl has 3 O at 1.48 Å. O has 1 Cl at 1.48 Å and 4 Rb (1 at 3.01, 2 at 3.09 and 1 at 3.58 Å). The shortest Rb–Cl distance is 3.66 Å.", "Formation energy: −0.772 eV per atom, from bcc Rb (space group Im-3m), Cl₂ molecules and O₂ molecules.", "Magnetism: no moments.", "r²SCAN had relaxed the crystal to 17.30 Å³ per atom.", "Band gap (HSEsol): 6.99 eV, direct, at the zone-boundary point k = (0, 0, 1.5). On this structure r²SCAN's gap is 5.84 eV, and direct. Here k is in the reciprocal axes of the conventional cell."]}, "run_times": {"this_calculation": ["r²SCAN single point, 4 runs (5 atoms): from 4 s (32 k-points) to 7 s (500 k-points) on 4 vCPUs (Intel Xeon), summing to 24 s.", "r²SCAN relaxation (5 atoms, 108 k-points, 5 steps): 6 s on 4 vCPUs (Intel Xeon).", "HSEsol relaxation (5 atoms, 32 k-points, 5 steps): 14 s on 16 vCPUs (AMD EPYC).", "r²SCAN single point with band energies, 2 runs (5 atoms, 108 k-points): 4 s (bands at 3 k-points) and 8 s (bands at 101 k-points) on 4 vCPUs (Intel Xeon).", "HSEsol single point (5 atoms, 54 k-points): 8 s on 16 vCPUs (Intel Xeon).", "Together these used 8.7 vCPU-minutes."]}}